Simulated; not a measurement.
{"formula": "La2Rh2Ga", "space_group": "Immm", "property": "plasma frequency and Fermi velocity", "method": {"name": "r²SCAN", "program": "The DFT code and BoltzTraP2 26.3.1", "known_error": "In our tests on 28 metals, its plasma frequencies missed the measured ones by 13% in the median and were mostly too high, most of all in the magnets Fe and FeSn, at 1.7 and 2.6 times the measured."}, "notes": ["BoltzTraP2 interpolated the bands from 2158 irreducible k-points. The sums over the Fermi surface are at 300 K, without spin–orbit coupling. The plasma frequency is Drude's, unscreened. All electrons are taken to have one mean free path λ, which isn't calculated. Correlations that make electrons heavier are left out."], "caution": "The crystal's structure or ground state is in some doubt; see the notes after the results.", "structure": {"cell": {"a": 4.318, "b": 5.926, "c": 8.622}, "sites": [["La", "4i", 0, 0, 0.3004], ["Rh", "4g", 0, 0.248, 0], ["Ga", "2b", 0, 0.5, 0.5]], "relaxed_in": "r²SCAN", "starting_structure": "a calculated one from the Alexandria database"}, "values": {"plasma_frequency_eV": 3.69, "rms_fermi_velocity_1e5_m_per_s": 4.07, "resistivity_times_mean_free_path_1e-16_ohm_m2": 16.4, "lowest_plasma_frequency_eV": 2.92, "highest_plasma_frequency_eV": 4.59, "resistivity_times_mean_free_path_along_best_axis_1e-16_ohm_m2": 11.8, "resistivity_times_mean_free_path_along_worst_axis_1e-16_ohm_m2": 22.3}, "ground_state": {"method": "r²SCAN", "program": "dft", "energy_above_hull_meV_per_atom": 29, "magnetic_order": "none"}, "notes_on_the_results": {"notes": ["The plasma frequency is 4.59 eV along a, 3.35 along b and 2.92 along c, with a root mean square of 3.69. On their own k-mesh, these sums have 0.69 states per eV and atom at the Fermi level.", "The resistivity times λ is 11.8 × 10⁻¹⁶ Ω m² along a, 18.7 along b and 22.3 along c, with a harmonic mean of 16.4.", "The remaining notes are on the crystal's structure and ground state.", "Another structure of this formula, one from Alexandria in space group C2/c, lies 27 meV per atom below the crystal."]}, "run_times": {"this_property": ["r²SCAN single point with band energies, 5 runs (5 atoms, 576 k-points): from 17 s (bands at 136 k-points) to 43 s (bands at 320 k-points) on 4 vCPUs (Intel Xeon), summing to 2.5 min.", "r²SCAN single point with band energies, 2 runs (5 atoms, 576 k-points): 21 s (bands at 820 k-points) and 49 s (bands at 2,158 k-points) on 16 vCPUs (Intel Xeon).", "BoltzTraP2, band interpolation and Boltzmann transport, 4 runs (5 atoms, 4 bands): from 4 s (136 irreducible k-points) to 23 s (2,158 irreducible k-points) on 4 vCPUs (Intel Xeon), summing to 38 s.", "Together these used 31 vCPU-minutes."]}}